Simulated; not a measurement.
{"material": "amorphous Ti₀.₇Mg₀.₃O₁.₇ on 4H-SiC", "family": "amorphous insulators on GaN and silicon carbide", "design": {"channel": "4H-SiC", "host": "Ti", "guest": "Mg", "share": 0.3, "nitrogen": 0}, "what": "one periodic stack of amorphous Ti₀.₇Mg₀.₃O₁.₇ and 4H-SiC(0001), with two interfaces", "formula": "Mg11Ti26C120H24O75Si120", "method": "Quenched from the melt with the learned potential PET-MAD, and partly relaxed in r²SCAN with the channel's inner planes held. The barriers use this stack's line-up, HSE06 edges for the channel, and dielectric-dependent PBE0 edges for the vibrating glass. The channel is two mirrored halves, whose backs are capped with hydrogen and face each other across a gap.", "check_against_measurements": {"summary": "Barriers for holes were compared with 18 photoemission values from three groups, mostly of simple oxides on GaN. A change of insulator within one group's values was 0.63 eV off, against 1.03 eV for predicting no change, but among the metal oxides alone it was hardly better than predicting no change. Barriers for electrons failed the same check (1.6 eV off, no better than no change), and oxynitrides, the interface's own dipole and the other properties are unchecked.", "properties": {"barrier for holes": {"bar": "missed, with an error in a change of 0.63 eV, where 0.5 was allowed and predicting no change gives 1.03", "least_change_taken_as_resolved": "0.65 eV"}}, "failed": {"barrier for electrons": "an error in a change of 1.63 eV, against a bar of 0.50 and 1.60 for predicting no change"}}, "known_limit": "Against 12 measured cases on GaN and SiC, ten of this method's conduction edges were within about 0.8 eV, as often high as low. MgO's was about 3 eV too low, and that of an oxide of Al and Ti 1.5 eV too high. So a change in the barrier for electrons between insulators was no better than predicting none.", "caveats": ["By our own rule, a cell is partly crystallised if its cations' strongest Bragg peak is over half a perfect crystal's. Glassy ones have 0.15 to 0.4 of it, and some lie between.", "The hybrid's gaps of these glasses can miss those of real films by about 2 eV either way. Silica's is 9.9 eV against a measured 8.9 (Afanas'ev and Stesmans, 2000), and MgO's barriers on GaN are 2.3 eV for holes and 0.1 for electrons, against a measured 1.2 and 2.8 (Supardan and colleagues, 2019)."], "quench_ps": 13.8, "partly_crystallised": false, "strongest_bragg_peak_of_the_cations": 0.238, "barriers_ev": {"electrons": -0.41, "holes": 2.259}, "r2scan_gap_at_one_k_point_ev": 1.596, "largest_force_left_ev_angstrom": 0.113, "structure_from_learned_potential": {"lattice_angstrom": [[9.228, 5.328, 0.0], [-9.228, 5.328, 0.0], [0.0, 0.0, 43.713]], "sites_fractional": [["Si", 0.0027, 0.5037, 0.6268], ["Si", 0.1671, 0.8349, 0.6266], ["Si", 0.9989, 0.0011, 0.6268], ["Si", 0.1714, 0.3353, 0.6283], ["Si", 0.334, 0.6697, 0.6281], ["Si", 0.3359, 0.171, 0.628], ["Si", 0.5001, 0.4995, 0.6283], ["Si", 0.6708, 0.8395, 0.6276], ["Si", 0.5014, 0.0029, 0.6273], ["Si", 0.6702, 0.338, 0.6265], ["Si", 0.8365, 0.6709, 0.6263], ["Si", 0.8351, 0.1721, 0.6272], ["C", 0.1682, 0.6691, 0.6122], ["C", 0.3335, 0.0031, 0.6131], ["C", 0.1684, 0.1685, 0.6136], ["C", 0.3354, 0.5024, 0.6135], ["C", 0.5016, 0.8353, 0.6133], ["C", 0.502, 0.3353, 0.6126], ["C", 0.6671, 0.6682, 0.6136], ["C", 0.8351, 0.0054, 0.6123], ["C", 0.6681, 0.1701, 0.6125], ["C", 0.8361, 0.5036, 0.6123], ["C", 0.0015, 0.8359, 0.612], ["C", 0.0049, 0.3367, 0.6133], ["Si", 0.1669, 0.667, 0.5694], ["Si", 0.3332, 0.0007, 0.5697], ["Si", 0.167, 0.1671, 0.5698], ["Si", 0.3336, 0.5004, 0.5699], ["Si", 0.5002, 0.8335, 0.5699], ["Si", 0.5002, 0.3335, 0.5695], ["Si", 0.6662, 0.6666, 0.5699], ["Si", 0.8334, 0.0011, 0.5694], ["Si", 0.6667, 0.167, 0.5695], ["Si", 0.8338, 0.5006, 0.5692], ["Si", 0.0002, 0.8336, 0.5692], ["Si", 0.0012, 0.3338, 0.5697], ["C", 0.1667, 0.5, 0.555], ["C", 0.3333, 0.8333, 0.555], ["C", 0.1667, 1.0, 0.555], ["C", 0.3333, 0.3333, 0.555], ["C", 0.5, 0.6667, 0.555], ["C", 0.5, 0.1667, 0.555], ["C", 0.6667, 0.5, 0.555], ["C", 0.8333, 0.8333, 0.555], ["C", 0.6667, 1.0, 0.555], ["C", 0.8333, 0.3333, 0.555], ["C", 0.0, 0.6667, 0.555], ["C", 0.0, 0.1667, 0.555], ["Si", 0.1667, 0.5, 0.5117], ["Si", 0.3333, 0.8333, 0.5117], ["Si", 0.1667, 1.0, 0.5117], ["Si", 0.3333, 0.3333, 0.5117], ["Si", 0.5, 0.6667, 0.5117], ["Si", 0.5, 0.1667, 0.5117], ["Si", 0.6667, 0.5, 0.5117], ["Si", 0.8333, 0.8333, 0.5117], ["Si", 0.6667, 1.0, 0.5117], ["Si", 0.8333, 0.3333, 0.5117], ["Si", 0.0, 0.6667, 0.5117], ["Si", 0.0, 0.1667, 0.5117], ["C", 0.1667, 0.6667, 0.4973], ["C", 0.3333, 0.0, 0.4973], ["C", 0.1667, 0.1667, 0.4973], ["C", 0.3333, 0.5, 0.4973], ["C", 0.5, 0.8333, 0.4973], ["C", 0.5, 0.3333, 0.4973], ["C", 0.6667, 0.6667, 0.4973], ["C", 0.8333, 0.0, 0.4973], ["C", 0.6667, 0.1667, 0.4973], ["C", 0.8333, 0.5, 0.4973], ["C", 0.0, 0.8333, 0.4973], ["C", 0.0, 0.3333, 0.4973], ["Si", 0.1667, 0.6667, 0.4541], ["Si", 0.3333, 0.0, 0.4541], ["Si", 0.1667, 0.1667, 0.4541], ["Si", 0.3333, 0.5, 0.4541], ["Si", 0.5, 0.8333, 0.4541], ["Si", 0.5, 0.3333, 0.4541], ["Si", 0.6667, 0.6667, 0.4541], ["Si", 0.8333, 0.0, 0.4541], ["Si", 0.6667, 0.1667, 0.4541], ["Si", 0.8333, 0.5, 0.4541], ["Si", 0.0, 0.8333, 0.4541], ["Si", 0.0, 0.3333, 0.4541], ["C", 1.0, 0.5, 0.4398], ["C", 0.1667, 0.8333, 0.4398], ["C", 0.0, 0.0, 0.4398], ["C", 0.1667, 0.3333, 0.4398], ["C", 0.3333, 0.6667, 0.4398], ["C", 0.3333, 0.1667, 0.4398], ["C", 0.5, 0.5, 0.4398], ["C", 0.6667, 0.8333, 0.4398], ["C", 0.5, 1.0, 0.4398], ["C", 0.6667, 0.3333, 0.4398], ["C", 0.8333, 0.6667, 0.4398], ["C", 0.8333, 0.1667, 0.4398], ["Si", 1.0, 0.5, 0.3965], ["Si", 0.1667, 0.8333, 0.3965], ["Si", 0.0, 0.0, 0.3965], ["Si", 0.1667, 0.3333, 0.3965], ["Si", 0.3333, 0.6667, 0.3965], ["Si", 0.3333, 0.1667, 0.3965], ["Si", 0.5, 0.5, 0.3965], ["Si", 0.6667, 0.8333, 0.3965], ["Si", 0.5, 1.0, 0.3965], ["Si", 0.6667, 0.3333, 0.3965], ["Si", 0.8333, 0.6667, 0.3965], ["Si", 0.8333, 0.1667, 0.3965], ["C", 0.1667, 0.6667, 0.3821], ["C", 0.3333, 0.0, 0.3821], ["C", 0.1667, 0.1667, 0.3821], ["C", 0.3333, 0.5, 0.3821], ["C", 0.5, 0.8333, 0.3821], ["C", 0.5, 0.3333, 0.3821], ["C", 0.6667, 0.6667, 0.3821], ["C", 0.8333, 0.0, 0.3821], ["C", 0.6667, 0.1667, 0.3821], ["C", 0.8333, 0.5, 0.3821], ["C", 0.0, 0.8333, 0.3821], ["C", 0.0, 0.3333, 0.3821], ["H", 0.1667, 0.6667, 0.3576], ["H", 0.3333, 0.0, 0.3576], ["H", 0.1667, 0.1667, 0.3576], ["H", 0.3333, 0.5, 0.3576], ["H", 0.5, 0.8333, 0.3576], ["H", 0.5, 0.3333, 0.3576], ["H", 0.6667, 0.6667, 0.3576], ["H", 0.8333, 0.0, 0.3576], ["H", 0.6667, 0.1667, 0.3576], ["H", 0.8333, 0.5, 0.3576], ["H", 0.0, 0.8333, 0.3576], ["H", 0.0, 0.3333, 0.3576], ["Si", 0.0005, 0.5031, 0.0002], ["Si", 0.1671, 0.8358, 0.9983], ["Si", 0.9965, 0.0016, 0.9997], ["Si", 0.1693, 0.3382, 0.9994], ["Si", 0.3356, 0.6708, 0.0015], ["Si", 0.3336, 0.1713, 0.9985], ["Si", 0.499, 0.5003, 0.9995], ["Si", 0.6698, 0.8382, 0.9983], ["Si", 0.5025, 0.0073, 0.9983], ["Si", 0.6656, 0.3357, 0.0014], ["Si", 0.8356, 0.6691, 0.0005], ["Si", 0.8333, 0.1677, 0.9995], ["C", 0.167, 0.67, 0.0145], ["C", 0.3332, 0.003, 0.0128], ["C", 0.1662, 0.1693, 0.0133], ["C", 0.3341, 0.5028, 0.0149], ["C", 0.503, 0.839, 0.013], ["C", 0.4983, 0.3344, 0.0149], ["C", 0.6673, 0.6694, 0.0129], ["C", 0.8326, 0.0022, 0.0148], ["C", 0.6685, 0.1693, 0.0145], ["C", 0.8343, 0.5021, 0.0147], ["C", 0.0016, 0.8368, 0.0141], ["C", 0.0007, 0.3356, 0.0133], ["Si", 0.1666, 0.6675, 0.0576], ["Si", 0.3332, 0.0005, 0.0568], ["Si", 0.1668, 0.1672, 0.057], ["Si", 0.3333, 0.5001, 0.0577], ["Si", 0.501, 0.8349, 0.057], ["Si", 0.4992, 0.3332, 0.0576], ["Si", 0.6667, 0.6673, 0.0569], ["Si", 0.833, 0.0002, 0.0575], ["Si", 0.6668, 0.1666, 0.0575], ["Si", 0.8336, 0.5004, 0.0578], ["Si", 0.0006, 0.8341, 0.0573], ["Si", 0.0001, 0.3336, 0.0572], ["C", 0.1667, 0.5, 0.0719], ["C", 0.3333, 0.8333, 0.0719], ["C", 0.1667, 1.0, 0.0719], ["C", 0.3333, 0.3333, 0.0719], ["C", 0.5, 0.6667, 0.0719], ["C", 0.5, 0.1667, 0.0719], ["C", 0.6667, 0.5, 0.0719], ["C", 0.8333, 0.8333, 0.0719], ["C", 0.6667, 1.0, 0.0719], ["C", 0.8333, 0.3333, 0.0719], ["C", 0.0, 0.6667, 0.0719], ["C", 0.0, 0.1667, 0.0719], ["Si", 0.1667, 0.5, 0.1152], ["Si", 0.3333, 0.8333, 0.1152], ["Si", 0.1667, 1.0, 0.1152], ["Si", 0.3333, 0.3333, 0.1152], ["Si", 0.5, 0.6667, 0.1152], ["Si", 0.5, 0.1667, 0.1152], ["Si", 0.6667, 0.5, 0.1152], ["Si", 0.8333, 0.8333, 0.1152], ["Si", 0.6667, 1.0, 0.1152], ["Si", 0.8333, 0.3333, 0.1152], ["Si", 0.0, 0.6667, 0.1152], ["Si", 0.0, 0.1667, 0.1152], ["C", 0.1667, 0.6667, 0.1296], ["C", 0.3333, 0.0, 0.1296], ["C", 0.1667, 0.1667, 0.1296], ["C", 0.3333, 0.5, 0.1296], ["C", 0.5, 0.8333, 0.1296], ["C", 0.5, 0.3333, 0.1296], ["C", 0.6667, 0.6667, 0.1296], ["C", 0.8333, 0.0, 0.1296], ["C", 0.6667, 0.1667, 0.1296], ["C", 0.8333, 0.5, 0.1296], ["C", 0.0, 0.8333, 0.1296], ["C", 0.0, 0.3333, 0.1296], ["Si", 0.1667, 0.6667, 0.1728], ["Si", 0.3333, 0.0, 0.1728], ["Si", 0.1667, 0.1667, 0.1728], ["Si", 0.3333, 0.5, 0.1728], ["Si", 0.5, 0.8333, 0.1728], ["Si", 0.5, 0.3333, 0.1728], ["Si", 0.6667, 0.6667, 0.1728], ["Si", 0.8333, 0.0, 0.1728], ["Si", 0.6667, 0.1667, 0.1728], ["Si", 0.8333, 0.5, 0.1728], ["Si", 0.0, 0.8333, 0.1728], ["Si", 0.0, 0.3333, 0.1728], ["C", 1.0, 0.5, 0.1871], ["C", 0.1667, 0.8333, 0.1871], ["C", 0.0, 0.0, 0.1871], ["C", 0.1667, 0.3333, 0.1871], ["C", 0.3333, 0.6667, 0.1871], ["C", 0.3333, 0.1667, 0.1871], ["C", 0.5, 0.5, 0.1871], ["C", 0.6667, 0.8333, 0.1871], ["C", 0.5, 1.0, 0.1871], ["C", 0.6667, 0.3333, 0.1871], ["C", 0.8333, 0.6667, 0.1871], ["C", 0.8333, 0.1667, 0.1871], ["Si", 1.0, 0.5, 0.2304], ["Si", 0.1667, 0.8333, 0.2304], ["Si", 0.0, 0.0, 0.2304], ["Si", 0.1667, 0.3333, 0.2304], ["Si", 0.3333, 0.6667, 0.2304], ["Si", 0.3333, 0.1667, 0.2304], ["Si", 0.5, 0.5, 0.2304], ["Si", 0.6667, 0.8333, 0.2304], ["Si", 0.5, 1.0, 0.2304], ["Si", 0.6667, 0.3333, 0.2304], ["Si", 0.8333, 0.6667, 0.2304], ["Si", 0.8333, 0.1667, 0.2304], ["C", 0.1667, 0.6667, 0.2448], ["C", 0.3333, 0.0, 0.2448], ["C", 0.1667, 0.1667, 0.2448], ["C", 0.3333, 0.5, 0.2448], ["C", 0.5, 0.8333, 0.2448], ["C", 0.5, 0.3333, 0.2448], ["C", 0.6667, 0.6667, 0.2448], ["C", 0.8333, 0.0, 0.2448], ["C", 0.6667, 0.1667, 0.2448], ["C", 0.8333, 0.5, 0.2448], ["C", 0.0, 0.8333, 0.2448], ["C", 0.0, 0.3333, 0.2448], ["H", 0.1667, 0.6667, 0.2693], ["H", 0.3333, 0.0, 0.2693], ["H", 0.1667, 0.1667, 0.2693], ["H", 0.3333, 0.5, 0.2693], ["H", 0.5, 0.8333, 0.2693], ["H", 0.5, 0.3333, 0.2693], ["H", 0.6667, 0.6667, 0.2693], ["H", 0.8333, 0.0, 0.2693], ["H", 0.6667, 0.1667, 0.2693], ["H", 0.8333, 0.5, 0.2693], ["H", 0.0, 0.8333, 0.2693], ["H", 0.0, 0.3333, 0.2693], ["O", 0.7501, 0.9428, 0.8318], ["Ti", 0.7219, 0.8674, 0.7927], ["Ti", 0.9824, 0.6551, 0.9378], ["O", 0.0086, 0.2108, 0.772], ["Ti", 0.6801, 0.4339, 0.8879], ["O", 0.8546, 0.6645, 0.9632], ["O", 0.4834, 0.4865, 0.9629], ["Ti", 0.8377, 0.2167, 0.7852], ["O", 0.6927, 0.855, 0.6644], ["O", 0.3439, 0.7236, 0.8032], ["O", 0.825, 0.3585, 0.7633], ["O", 0.3482, 0.4884, 0.7159], ["Mg", 0.3478, 0.8455, 0.6897], ["O", 0.4738, 0.1658, 0.7729], ["Ti", 0.1981, 0.1994, 0.8135], ["O", 0.3597, 0.0151, 0.716], ["O", 0.6418, 0.4471, 0.7792], ["Ti", 0.9033, 0.0501, 0.8716], ["O", 0.4902, 0.9982, 0.8381], ["O", 0.3225, 0.6705, 0.6652], ["O", 0.1629, 0.5492, 0.7649], ["O", 0.9824, 0.0013, 0.9624], ["Ti", 0.9951, 0.5289, 0.7429], ["Ti", 0.3519, 0.3644, 0.9322], ["O", 0.5805, 0.2748, 0.8576], ["O", 0.7294, 0.0002, 0.8977], ["O", 0.2505, 0.216, 0.906], ["Mg", 0.5234, 0.5297, 0.7919], ["O", 0.6777, 0.3466, 0.6644], ["O", 0.8915, 0.8959, 0.7746], ["O", 0.8537, 0.5262, 0.7131], ["Ti", 0.5436, 0.192, 0.9365], ["O", 0.9968, 0.3844, 0.7166], ["O", 0.8617, 0.5711, 0.9049], ["O", 0.5572, 0.7005, 0.7675], ["Ti", 0.2075, 0.5164, 0.8034], ["O", 0.1539, 0.647, 0.9157], ["O", 0.6792, 0.6996, 0.7107], ["O", 0.5194, 0.3555, 0.9129], ["O", 0.5129, 0.3446, 0.7183], ["Mg", 0.6739, 0.5216, 0.6904], ["O", 0.3042, 0.4091, 0.8027], ["O", 0.1537, 0.0689, 0.7806], ["O", 0.986, 0.8407, 0.7143], ["O", 0.3861, 0.047, 0.907], ["O", 0.8547, 0.8485, 0.8712], ["Ti", 0.3669, 0.7838, 0.8438], ["Mg", 0.1346, 0.0443, 0.9321], ["O", 0.4952, 0.4813, 0.6658], ["Ti", 0.3015, 0.0645, 0.7483], ["O", 0.6567, 0.3304, 0.9645], ["Mg", 0.9656, 0.7377, 0.8674], ["Ti", 0.0204, 0.0827, 0.748], ["O", 0.9995, 0.5022, 0.6644], ["O", 0.192, 0.3418, 0.6667], ["O", 0.3332, 0.6687, 0.9638], ["Ti", 0.2046, 0.5324, 0.9392], ["Ti", 0.6195, 0.3179, 0.7488], ["O", 0.493, 0.7481, 0.8623], ["Ti", 0.8393, 0.8798, 0.692], ["Mg", 0.8181, 0.4824, 0.8029], ["O", 0.4377, 0.7918, 0.7242], ["Ti", 0.8382, 0.3295, 0.6912], ["O", 0.4938, 0.006, 0.664], ["Mg", 0.6735, 0.1288, 0.8743], ["Mg", 0.1771, 0.5076, 0.6907], ["O", 0.3118, 0.4962, 0.9133], ["Ti", 0.0352, 0.8341, 0.7866], ["Ti", 0.5095, 0.6731, 0.7267], ["O", 0.0106, 0.5135, 0.9621], ["O", 0.3469, 0.191, 0.6658], ["O", 0.2224, 0.887, 0.768], ["O", 0.8927, 0.2423, 0.8661], ["O", 0.8367, 0.1961, 0.6644], ["O", 0.666, 0.6865, 0.817], ["O", 0.2077, 0.1699, 0.7261], ["O", 0.8341, 0.1574, 0.9616], ["O", 0.8435, 0.6766, 0.6643], ["Ti", 0.8184, 0.0126, 0.937], ["O", 0.6427, 0.5669, 0.8709], ["O", 0.0748, 0.8474, 0.9081], ["Ti", 0.5198, 0.1646, 0.8215], ["O", 0.1808, 0.3559, 0.9614], ["O", 0.2433, 0.8177, 0.8674], ["O", 0.3312, 0.1785, 0.9605], ["O", 0.7137, 0.2445, 0.8128], ["Ti", 0.2468, 0.8535, 0.9077], ["Ti", 0.3284, 0.3276, 0.6941], ["O", 0.0335, 0.8195, 0.8251], ["O", 0.34, 0.1776, 0.8312], ["O", 0.6882, 0.8576, 0.9607], ["O", 0.8865, 0.5174, 0.8478], ["O", 0.8803, 0.025, 0.7193], ["O", 0.0631, 0.1433, 0.8414], ["O", 0.1915, 0.5578, 0.8461], ["O", 0.9602, 0.6398, 0.7747], ["O", 0.9999, 0.3838, 0.8108], ["O", 0.1612, 0.8248, 0.6643], ["Mg", 0.5086, 0.1688, 0.6879], ["O", 0.5104, 0.0314, 0.9611], ["Ti", 0.0078, 0.7142, 0.6928], ["Ti", 0.9905, 0.4259, 0.8514], ["Ti", 0.6678, 0.7444, 0.8559], ["O", 0.981, 0.0736, 0.9084], ["O", 0.6835, 0.2511, 0.9085], ["O", 0.1376, 0.6794, 0.7169], ["O", 0.1572, 0.8282, 0.9605], ["Mg", 0.3056, 0.7639, 0.7585], ["Mg", 0.378, 0.1937, 0.8783], ["O", 0.985, 0.9879, 0.6636], ["O", 0.6801, 0.2299, 0.7167], ["O", 0.7158, 0.0291, 0.7765]]}, "structure_after_r2scan": {"lattice_angstrom": [[9.228, 5.328, 0.0], [-9.228, 5.328, 0.0], [0.0, 0.0, 43.713]], "sites_fractional": [["Si", 0.9992, 0.4994, 0.6266], ["Si", 0.1641, 0.83, 0.6266], ["Si", 0.996, 0.9965, 0.6267], ["Si", 0.1677, 0.3308, 0.6277], ["Si", 0.3307, 0.6646, 0.628], ["Si", 0.3322, 0.1658, 0.6272], ["Si", 0.4961, 0.4945, 0.6281], ["Si", 0.6672, 0.8347, 0.6273], ["Si", 0.4984, 0.9981, 0.627], ["Si", 0.6666, 0.3331, 0.6261], ["Si", 0.8333, 0.6667, 0.6262], ["Si", 0.8317, 0.1671, 0.6265], ["C", 0.1655, 0.665, 0.6123], ["C", 0.3308, 0.9986, 0.6131], ["C", 0.1649, 0.1643, 0.6134], ["C", 0.3325, 0.4983, 0.6135], ["C", 0.4987, 0.8311, 0.6133], ["C", 0.499, 0.3314, 0.6125], ["C", 0.664, 0.6641, 0.6138], ["C", 0.8324, 0.001, 0.6123], ["C", 0.6651, 0.1658, 0.6123], ["C", 0.8329, 0.4998, 0.6124], ["C", 0.999, 0.832, 0.6122], ["C", 0.0017, 0.3329, 0.6132], ["Si", 0.1665, 0.6663, 0.5694], ["Si", 0.3326, 0.9998, 0.5696], ["Si", 0.1663, 0.1662, 0.5697], ["Si", 0.3332, 0.4998, 0.5698], ["Si", 0.4997, 0.8328, 0.5698], ["Si", 0.4998, 0.3329, 0.5694], ["Si", 0.6657, 0.6658, 0.5698], ["Si", 0.833, 0.0004, 0.5694], ["Si", 0.6661, 0.1662, 0.5693], ["Si", 0.8333, 0.5001, 0.5692], ["Si", 0.9999, 0.833, 0.5692], ["Si", 0.0008, 0.3333, 0.5696], ["C", 0.1667, 0.5, 0.555], ["C", 0.3333, 0.8333, 0.555], ["C", 0.1667, 1.0, 0.555], ["C", 0.3333, 0.3333, 0.555], ["C", 0.5, 0.6667, 0.555], ["C", 0.5, 0.1667, 0.555], ["C", 0.6667, 0.5, 0.555], ["C", 0.8333, 0.8333, 0.555], ["C", 0.6667, 1.0, 0.555], ["C", 0.8333, 0.3333, 0.555], ["C", 0.0, 0.6667, 0.555], ["C", 0.0, 0.1667, 0.555], ["Si", 0.1667, 0.5, 0.5117], ["Si", 0.3333, 0.8333, 0.5117], ["Si", 0.1667, 1.0, 0.5117], ["Si", 0.3333, 0.3333, 0.5117], ["Si", 0.5, 0.6667, 0.5117], ["Si", 0.5, 0.1667, 0.5117], ["Si", 0.6667, 0.5, 0.5117], ["Si", 0.8333, 0.8333, 0.5117], ["Si", 0.6667, 1.0, 0.5117], ["Si", 0.8333, 0.3333, 0.5117], ["Si", 0.0, 0.6667, 0.5117], ["Si", 0.0, 0.1667, 0.5117], ["C", 0.1667, 0.6667, 0.4973], ["C", 0.3333, 0.0, 0.4973], ["C", 0.1667, 0.1667, 0.4973], ["C", 0.3333, 0.5, 0.4973], ["C", 0.5, 0.8333, 0.4973], ["C", 0.5, 0.3333, 0.4973], ["C", 0.6667, 0.6667, 0.4973], ["C", 0.8333, 0.0, 0.4973], ["C", 0.6667, 0.1667, 0.4973], ["C", 0.8333, 0.5, 0.4973], ["C", 0.0, 0.8333, 0.4973], ["C", 0.0, 0.3333, 0.4973], ["Si", 0.1667, 0.6667, 0.4541], ["Si", 0.3333, 0.0, 0.4541], ["Si", 0.1667, 0.1667, 0.4541], ["Si", 0.3333, 0.5, 0.4541], ["Si", 0.5, 0.8333, 0.4541], ["Si", 0.5, 0.3333, 0.4541], ["Si", 0.6667, 0.6667, 0.4541], ["Si", 0.8333, 0.0, 0.4541], ["Si", 0.6667, 0.1667, 0.4541], ["Si", 0.8333, 0.5, 0.4541], ["Si", 0.0, 0.8333, 0.4541], ["Si", 0.0, 0.3333, 0.4541], ["C", 1.0, 0.5, 0.4398], ["C", 0.1667, 0.8333, 0.4398], ["C", 0.0, 0.0, 0.4398], ["C", 0.1667, 0.3333, 0.4398], ["C", 0.3333, 0.6667, 0.4398], ["C", 0.3333, 0.1667, 0.4398], ["C", 0.5, 0.5, 0.4398], ["C", 0.6667, 0.8333, 0.4398], ["C", 0.5, 1.0, 0.4398], ["C", 0.6667, 0.3333, 0.4398], ["C", 0.8333, 0.6667, 0.4398], ["C", 0.8333, 0.1667, 0.4398], ["Si", 1.0, 0.5, 0.3965], ["Si", 0.1667, 0.8333, 0.3965], ["Si", 0.0, 0.0, 0.3965], ["Si", 0.1667, 0.3333, 0.3965], ["Si", 0.3333, 0.6667, 0.3965], ["Si", 0.3333, 0.1667, 0.3965], ["Si", 0.5, 0.5, 0.3965], ["Si", 0.6667, 0.8333, 0.3965], ["Si", 0.5, 1.0, 0.3965], ["Si", 0.6667, 0.3333, 0.3965], ["Si", 0.8333, 0.6667, 0.3965], ["Si", 0.8333, 0.1667, 0.3965], ["C", 0.1667, 0.6667, 0.3821], ["C", 0.3333, 0.0, 0.3821], ["C", 0.1667, 0.1667, 0.3821], ["C", 0.3333, 0.5, 0.3821], ["C", 0.5, 0.8333, 0.3821], ["C", 0.5, 0.3333, 0.3821], ["C", 0.6667, 0.6667, 0.3821], ["C", 0.8333, 0.0, 0.3821], ["C", 0.6667, 0.1667, 0.3821], ["C", 0.8333, 0.5, 0.3821], ["C", 0.0, 0.8333, 0.3821], ["C", 0.0, 0.3333, 0.3821], ["H", 0.1667, 0.6667, 0.3576], ["H", 0.3333, 0.0, 0.3576], ["H", 0.1667, 0.1667, 0.3576], ["H", 0.3333, 0.5, 0.3576], ["H", 0.5, 0.8333, 0.3576], ["H", 0.5, 0.3333, 0.3576], ["H", 0.6667, 0.6667, 0.3576], ["H", 0.8333, 0.0, 0.3576], ["H", 0.6667, 0.1667, 0.3576], ["H", 0.8333, 0.5, 0.3576], ["H", 0.0, 0.8333, 0.3576], ["H", 0.0, 0.3333, 0.3576], ["Si", 0.0011, 0.5011, 0.0004], ["Si", 0.166, 0.8334, 0.999], ["Si", 0.9965, 0.9998, 0.9999], ["Si", 0.1692, 0.3362, 0.9996], ["Si", 0.3361, 0.6684, 0.0015], ["Si", 0.335, 0.169, 0.9987], ["Si", 0.4992, 0.4976, 0.9996], ["Si", 0.6693, 0.8356, 0.999], ["Si", 0.5023, 0.0054, 0.9988], ["Si", 0.6666, 0.3341, 0.0019], ["Si", 0.8357, 0.667, 0.0004], ["Si", 0.833, 0.1654, 0.9998], ["C", 0.1677, 0.6681, 0.0144], ["C", 0.333, 0.0007, 0.013], ["C", 0.167, 0.1677, 0.013], ["C", 0.3346, 0.5009, 0.0149], ["C", 0.5027, 0.8372, 0.0132], ["C", 0.4993, 0.3329, 0.0151], ["C", 0.6673, 0.6669, 0.0129], ["C", 0.8328, 0.0005, 0.015], ["C", 0.6687, 0.1677, 0.0147], ["C", 0.835, 0.5007, 0.0147], ["C", 0.0008, 0.8351, 0.0142], ["C", 0.0006, 0.3336, 0.0133], ["Si", 0.1666, 0.667, 0.0576], ["Si", 0.3331, 0.0001, 0.0569], ["Si", 0.1669, 0.1669, 0.057], ["Si", 0.3334, 0.4997, 0.0577], ["Si", 0.5009, 0.8345, 0.0571], ["Si", 0.4992, 0.3328, 0.0577], ["Si", 0.6667, 0.6667, 0.057], ["Si", 0.8329, 0.9999, 0.0577], ["Si", 0.6669, 0.1663, 0.0576], ["Si", 0.8338, 0.5001, 0.0578], ["Si", 0.0002, 0.8338, 0.0574], ["Si", 1.0, 0.3332, 0.0572], ["C", 0.1667, 0.5, 0.0719], ["C", 0.3333, 0.8333, 0.0719], ["C", 0.1667, 1.0, 0.0719], ["C", 0.3333, 0.3333, 0.0719], ["C", 0.5, 0.6667, 0.0719], ["C", 0.5, 0.1667, 0.0719], ["C", 0.6667, 0.5, 0.0719], ["C", 0.8333, 0.8333, 0.0719], ["C", 0.6667, 1.0, 0.0719], ["C", 0.8333, 0.3333, 0.0719], ["C", 0.0, 0.6667, 0.0719], ["C", 0.0, 0.1667, 0.0719], ["Si", 0.1667, 0.5, 0.1152], ["Si", 0.3333, 0.8333, 0.1152], ["Si", 0.1667, 1.0, 0.1152], ["Si", 0.3333, 0.3333, 0.1152], ["Si", 0.5, 0.6667, 0.1152], ["Si", 0.5, 0.1667, 0.1152], ["Si", 0.6667, 0.5, 0.1152], ["Si", 0.8333, 0.8333, 0.1152], ["Si", 0.6667, 1.0, 0.1152], ["Si", 0.8333, 0.3333, 0.1152], ["Si", 0.0, 0.6667, 0.1152], ["Si", 0.0, 0.1667, 0.1152], ["C", 0.1667, 0.6667, 0.1296], ["C", 0.3333, 0.0, 0.1296], ["C", 0.1667, 0.1667, 0.1296], ["C", 0.3333, 0.5, 0.1296], ["C", 0.5, 0.8333, 0.1296], ["C", 0.5, 0.3333, 0.1296], ["C", 0.6667, 0.6667, 0.1296], ["C", 0.8333, 0.0, 0.1296], ["C", 0.6667, 0.1667, 0.1296], ["C", 0.8333, 0.5, 0.1296], ["C", 0.0, 0.8333, 0.1296], ["C", 0.0, 0.3333, 0.1296], ["Si", 0.1667, 0.6667, 0.1728], ["Si", 0.3333, 0.0, 0.1728], ["Si", 0.1667, 0.1667, 0.1728], ["Si", 0.3333, 0.5, 0.1728], ["Si", 0.5, 0.8333, 0.1728], ["Si", 0.5, 0.3333, 0.1728], ["Si", 0.6667, 0.6667, 0.1728], ["Si", 0.8333, 0.0, 0.1728], ["Si", 0.6667, 0.1667, 0.1728], ["Si", 0.8333, 0.5, 0.1728], ["Si", 0.0, 0.8333, 0.1728], ["Si", 0.0, 0.3333, 0.1728], ["C", 1.0, 0.5, 0.1871], ["C", 0.1667, 0.8333, 0.1871], ["C", 0.0, 0.0, 0.1871], ["C", 0.1667, 0.3333, 0.1871], ["C", 0.3333, 0.6667, 0.1871], ["C", 0.3333, 0.1667, 0.1871], ["C", 0.5, 0.5, 0.1871], ["C", 0.6667, 0.8333, 0.1871], ["C", 0.5, 1.0, 0.1871], ["C", 0.6667, 0.3333, 0.1871], ["C", 0.8333, 0.6667, 0.1871], ["C", 0.8333, 0.1667, 0.1871], ["Si", 1.0, 0.5, 0.2304], ["Si", 0.1667, 0.8333, 0.2304], ["Si", 0.0, 0.0, 0.2304], ["Si", 0.1667, 0.3333, 0.2304], ["Si", 0.3333, 0.6667, 0.2304], ["Si", 0.3333, 0.1667, 0.2304], ["Si", 0.5, 0.5, 0.2304], ["Si", 0.6667, 0.8333, 0.2304], ["Si", 0.5, 1.0, 0.2304], ["Si", 0.6667, 0.3333, 0.2304], ["Si", 0.8333, 0.6667, 0.2304], ["Si", 0.8333, 0.1667, 0.2304], ["C", 0.1667, 0.6667, 0.2448], ["C", 0.3333, 0.0, 0.2448], ["C", 0.1667, 0.1667, 0.2448], ["C", 0.3333, 0.5, 0.2448], ["C", 0.5, 0.8333, 0.2448], ["C", 0.5, 0.3333, 0.2448], ["C", 0.6667, 0.6667, 0.2448], ["C", 0.8333, 0.0, 0.2448], ["C", 0.6667, 0.1667, 0.2448], ["C", 0.8333, 0.5, 0.2448], ["C", 0.0, 0.8333, 0.2448], ["C", 0.0, 0.3333, 0.2448], ["H", 0.1667, 0.6667, 0.2693], ["H", 0.3333, 0.0, 0.2693], ["H", 0.1667, 0.1667, 0.2693], ["H", 0.3333, 0.5, 0.2693], ["H", 0.5, 0.8333, 0.2693], ["H", 0.5, 0.3333, 0.2693], ["H", 0.6667, 0.6667, 0.2693], ["H", 0.8333, 0.0, 0.2693], ["H", 0.6667, 0.1667, 0.2693], ["H", 0.8333, 0.5, 0.2693], ["H", 0.0, 0.8333, 0.2693], ["H", 0.0, 0.3333, 0.2693], ["O", 0.7333, 0.9113, 0.8314], ["Ti", 0.7052, 0.8378, 0.7922], ["Ti", 0.989, 0.6556, 0.9389], ["O", 0.9914, 0.1875, 0.7707], ["Ti", 0.6927, 0.4226, 0.8868], ["O", 0.8554, 0.6608, 0.963], ["O", 0.4841, 0.4799, 0.9629], ["Ti", 0.8191, 0.1889, 0.7831], ["O", 0.6861, 0.8455, 0.6644], ["O", 0.328, 0.69, 0.8023], ["O", 0.8091, 0.3362, 0.7621], ["O", 0.338, 0.4741, 0.716], ["Mg", 0.347, 0.836, 0.6892], ["O", 0.455, 0.1422, 0.7716], ["Ti", 0.1846, 0.1717, 0.8143], ["O", 0.35, 0.9987, 0.7156], ["O", 0.6241, 0.4217, 0.7787], ["Ti", 0.8819, 0.0255, 0.8718], ["O", 0.4706, 0.9644, 0.8351], ["O", 0.3175, 0.661, 0.6651], ["O", 0.1418, 0.5222, 0.7648], ["O", 0.9807, 0.9984, 0.9626], ["Ti", 0.9778, 0.5074, 0.7423], ["Ti", 0.36, 0.3563, 0.9319], ["O", 0.5725, 0.2411, 0.8579], ["O", 0.7167, 0.9834, 0.8993], ["O", 0.2502, 0.2026, 0.9066], ["Mg", 0.5023, 0.5012, 0.7907], ["O", 0.6714, 0.3385, 0.6642], ["O", 0.8759, 0.8688, 0.7747], ["O", 0.8444, 0.5127, 0.7125], ["Ti", 0.5478, 0.1923, 0.9376], ["O", 0.9836, 0.367, 0.7158], ["O", 0.8678, 0.5697, 0.9041], ["O", 0.543, 0.6753, 0.7667], ["Ti", 0.1864, 0.4851, 0.8028], ["O", 0.164, 0.649, 0.9165], ["O", 0.6711, 0.6847, 0.7103], ["O", 0.5205, 0.3433, 0.9119], ["O", 0.5019, 0.3295, 0.7174], ["Mg", 0.6662, 0.5086, 0.6901], ["O", 0.2847, 0.3792, 0.8026], ["O", 0.138, 0.0443, 0.7811], ["O", 0.9819, 0.8266, 0.7146], ["O", 0.4084, 0.0325, 0.9036], ["O", 0.836, 0.8245, 0.8721], ["Ti", 0.3512, 0.7547, 0.8422], ["Mg", 0.1242, 0.0335, 0.9313], ["O", 0.4869, 0.4719, 0.6658], ["Ti", 0.283, 0.0394, 0.7477], ["O", 0.6595, 0.3295, 0.9649], ["Mg", 0.9598, 0.7303, 0.869], ["Ti", 0.008, 0.06, 0.7473], ["O", 0.9928, 0.4958, 0.6644], ["O", 0.1849, 0.3336, 0.6664], ["O", 0.3372, 0.6637, 0.9639], ["Ti", 0.211, 0.5272, 0.9392], ["Ti", 0.6024, 0.2945, 0.7481], ["O", 0.4768, 0.7215, 0.8618], ["Ti", 0.832, 0.8636, 0.6906], ["Mg", 0.7976, 0.4523, 0.8024], ["O", 0.4272, 0.7755, 0.7244], ["Ti", 0.8269, 0.316, 0.69], ["O", 0.49, 0.9983, 0.6638], ["Mg", 0.6438, 0.104, 0.8789], ["Mg", 0.1676, 0.4978, 0.6903], ["O", 0.3169, 0.4882, 0.9135], ["Ti", 0.0179, 0.8077, 0.7868], ["Ti", 0.5002, 0.6575, 0.7258], ["O", 0.0127, 0.5125, 0.962], ["O", 0.339, 0.1811, 0.6653], ["O", 0.2047, 0.861, 0.7676], ["O", 0.8674, 0.2094, 0.865], ["O", 0.8308, 0.186, 0.6639], ["O", 0.6458, 0.6563, 0.8162], ["O", 0.1955, 0.151, 0.7265], ["O", 0.8319, 0.1525, 0.9617], ["O", 0.838, 0.6708, 0.6646], ["Ti", 0.814, 0.0045, 0.938], ["O", 0.6367, 0.5422, 0.8696], ["O", 0.0823, 0.8478, 0.9074], ["Ti", 0.5052, 0.1368, 0.8214], ["O", 0.1796, 0.3523, 0.9615], ["O", 0.2278, 0.7946, 0.865], ["O", 0.3383, 0.1751, 0.9604], ["O", 0.6947, 0.2183, 0.8103], ["Ti", 0.2503, 0.8455, 0.9044], ["Ti", 0.3212, 0.3174, 0.6928], ["O", 0.0142, 0.792, 0.8254], ["O", 0.3302, 0.1568, 0.8322], ["O", 0.6852, 0.8513, 0.9614], ["O", 0.8559, 0.4767, 0.8484], ["O", 0.8667, 0.002, 0.7194], ["O", 0.047, 0.1169, 0.8415], ["O", 0.1677, 0.5266, 0.8451], ["O", 0.9418, 0.614, 0.7751], ["O", 0.9769, 0.354, 0.8099], ["O", 0.1562, 0.8161, 0.6645], ["Mg", 0.4974, 0.1572, 0.6874], ["O", 0.511, 0.0305, 0.9616], ["Ti", 0.0036, 0.7017, 0.6924], ["Ti", 0.9662, 0.3913, 0.8503], ["Ti", 0.652, 0.7169, 0.8551], ["O", 0.9705, 0.056, 0.9075], ["O", 0.695, 0.2548, 0.9098], ["O", 0.1279, 0.6606, 0.7171], ["O", 0.1511, 0.8228, 0.9613], ["Mg", 0.2865, 0.736, 0.7577], ["Mg", 0.3801, 0.1838, 0.8788], ["O", 0.9801, 0.9802, 0.6637], ["O", 0.6684, 0.2137, 0.7157], ["O", 0.698, 1.0, 0.7761]]}, "definitions": "The barrier for holes is the channel's valence edge less the insulator's, and that for electrons is the insulator's conduction edge less the channel's. By our own rule, the glass's valence edge passes over one filled level for every 20 anions, which in oxides usually puts it 0.2 to 0.7 eV under the highest, and with nitrogen can put it further. Its conduction edge passes over up to as many empty levels that are spread over fewer than ten atoms.", "run_times": ["r²SCAN and HSE06 on the channel's crystal (8 atoms): 8 s on 16 vCPUs (Intel Xeon).", "melt, quench and vibrations of the glass with PET-MAD, 6 runs (108 atoms): 1,388 to 2,891 s each on 4 vCPUs (AMD EPYC, Intel Xeon).", "r²SCAN relaxation of the glass in the DFT code, 6 runs (108 atoms): 123 to 564 s each on 16 vCPUs (AMD EPYC).", "levels of the glass in the DFT code, once with HSE06 and twice with dielectric-dependent PBE0, 6 runs (108 atoms): 455 to 733 s each on 16 vCPUs (AMD EPYC, Intel Xeon).", "melt and quench of the insulator on the channel with PET-MAD, 10 runs (280 atoms): 852 to 2,344 s each on 16 vCPUs (AMD EPYC, Intel Xeon).", "r²SCAN relaxation of the stack in the DFT code, 10 runs (376 atoms): 196 to 450 s each on 16 vCPUs (AMD EPYC, Intel Xeon)."]}